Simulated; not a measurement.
{"formula": "FeIrZn", "space_group": "Imm2", "property": "orbital make-up of the electronic states", "method": {"name": "r²SCAN, with Löwdin's projections of the states", "program": "our DFT code", "known_error": "In our tests on 61 crystals, our DFT code and VASP agreed within 0.05 eV on a centre and 1 point on a share nine times in ten, but another choice of orbitals often changes a share by 10 to 60% of itself, and typically moves a centre by 0.1 eV, or by 0.3 for an early metal's d and 0.7 for a metal's p."}, "notes": ["Our DFT code projects the states on free atoms' orbitals, made orthogonal by Löwdin's method, and our own script averages over energy, so counts and shares are approximate.", "A shell's centre is the mean energy of the middle 80% of its filled states, over all its element's atoms, and its marks are the means around their 10% and 90% points. Its count includes its share of the bonds, so a formally empty shell has one too.", "In our tests against measurement (in arXiv:1505.05245 and arXiv:2007.11150), r²SCAN put the d states of Zn and Cd 1.6 to 3.2 eV too high.", "Energies are from the Fermi level, and states are counted down to −12 eV, or −17 for Zn 3d. A shell may have gaps between its marks, so its centre is a mean and needn't be a level. Weight in a distant band can pull a mark far out, and the centre too.", "Densities of states are of both spins, and are converged to about 5%, except beside narrow peaks and in dips. Those at the Fermi level are averaged over about 0.1 eV, so beside a steep edge they take in its tail.", "The rest of the states lies in shells that aren't named, such as most elements' outer s, or in no orbital, as between the atoms. Most metals' empty p shells aren't projected on, so their neighbours' counts and shares take in part of that weight.", "These states are calculated without spin–orbit coupling, which would split Ir 5d.", "The remaining notes are on the crystal's structure and ground state.", "r²SCAN puts the magnetic metals Cr, Fe and Co too low in energy beside many of their compounds, so one that has been made can seem unstable, most of all where that element is among its competing phases.", "r²SCAN can give a metal moments that are too large, or that the real one lacks, and can choose the wrong order."], "structure": {"cell": {"a": 2.821, "b": 3.619, "c": 7.91}, "sites": [["Fe", "2a", 0, 0, 0], ["Ir", "2a", 0, 0, 0.3377], ["Zn", "2a", 0, 0, 0.6714]], "relaxed_in": "r²SCAN", "starting_structure": "a calculated one from the Alexandria database"}, "values": {"filled_shells": {"Fe 3d": {"electrons_per_atom": 6.6, "centre_eV": -3.5, "lower_mark_eV": -5.4, "upper_mark_eV": -1.1}, "Ir 5d": {"electrons_per_atom": 8.3, "centre_eV": -3.03, "lower_mark_eV": -5.8, "upper_mark_eV": -1.0}, "Zn 3d": {"electrons_per_atom": 9.9, "centre_eV": -7.62, "lower_mark_eV": -8.0, "upper_mark_eV": -6.7}}, "states_at_the_fermi_level_per_eV_per_atom": 0.61, "mean_states_per_eV_per_atom_in_ranges_from_the_fermi_level": {"−1.5 to 0 eV": 0.71, "−0.3 to 0 eV": 0.5, "0 to 0.3 eV": 0.69, "0 to 1.5 eV": 0.73}, "shares_at_the_fermi_level_percent": {"Fe 3d": 52, "Ir 5d": 26, "Zn 3d": 1, "the rest": 22}, "states_at_the_fermi_level_per_eV_per_atom_of_its_element": {"Fe 3d": 0.94, "Ir 5d": 0.46, "Zn 3d": 0.019}}, "ground_state": {"method": "r²SCAN", "program": "our DFT code", "energy_above_hull_meV_per_atom": 94, "magnetic_order": "ferromagnetic"}, "notes_on_the_results": {"notes": ["Within 1.5 eV of the Fermi level the density of states, per eV and atom and averaged over about 0.1 eV, is highest (1.21) at the lower end of that range. Within 1.5 eV of the Fermi level it is lowest (0.40) at −0.40 eV."]}, "run_times": {"this_property": ["Our DFT code, r²SCAN single point with density of states (3 atoms, 13×13×13 k-mesh, 25×25×25 k-mesh for the density of states, spin-polarised): 70 s on 16 vCPUs (Intel Xeon)."]}}